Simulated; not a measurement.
{"formula": "Mn3O4", "space_group": "I4_1/amd", "property": "relaxed structure and ground state", "method": {"name": "r²SCAN+rVV10", "program": "dft", "in_general": "The crystal is relaxed with density functional theory in a plane-wave PAW code, using r²SCAN+rVV10, with spin. That is r²SCAN, a meta-GGA functional, with the nonlocal rVV10 term for dispersion forces. DFT starts from a learned potential's guess (PET-MAD or PET-OMat) where that lies near the starting structure, and from the starting structure too where the guess goes far. A few collinear magnetic orders are tried wherever a moment survives, and the relaxation keeps the starting symmetry unless such an order lowers it. All this is at 0 K, for perfectly ordered crystals, without zero-point energy, spin–orbit coupling or a Hubbard U."}, "structure": {"origin_choice": 2, "cell": {"a": 5.732, "c": 9.371}, "sites": [["Mn", "4a", 0, 0.75, 0.125], ["Mn", "8d", 0, 0, 0.5], ["O", "16h", 0, 0.0262, 0.2574]], "relaxed_in": "r²SCAN+rVV10", "starting_structure": "a measured one from the Crystallography Open Database", "before_relaxation": {"space_group": "I4_1/amd", "origin_choice": 2, "cell": {"a": 5.769, "c": 9.46}, "sites": [["Mn", "4a", 0, 0.75, 0.125], ["Mn", "8d", 0, 0, 0.5], ["O", "16h", 0, 0.0277, 0.2592]]}}, "values": {"volume_Å3_per_atom": 10.99, "density_g_per_cm3": 4.94, "formation_energy_eV_per_atom": -2.125, "cohesive_energy_eV_per_atom": 5.24, "band_gap_eV": 1.12, "least_direct_gap_eV": 1.13, "magnetic_order": "antiferromagnetic", "net_spin_moment_μB_per_formula_unit": 0.0, "largest_atomic_spin_moment_μB": 3.89}, "measured": ["Measured at 295 K: a = 5.769 Å and c = 9.460 Å (Baron et al., American Mineralogist 83, 786, 1998; COD 9001963). The relaxed volume is 2.2% smaller. In the measured cell, the relaxed fractional coordinates put every atom within 0.02 Å of its measured place."], "notes_on_the_results": {"notes": ["Relaxed Mn₃O₄: space group I4_1/amd, 14 atoms in the primitive cell, 10.99 Å³ per atom, 4.94 g/cm³", "Neighbours: Mn1 has 4 O at 2.01 Å [MnO₄ tetrahedron, angles 104 to 112°]. Mn2 has 6 O (4 at 1.92 and 2 at 2.28 Å) [MnO₆ octahedron, uneven bonds, angles 84 to 96°]. O has 4 Mn (2 at 1.92, 1 at 2.01 and 1 at 2.28 Å). The shortest Mn–Mn distance is 2.87 Å.", "Formation energy: −2.125 eV per atom, from antiferromagnetic δ-Mn (space group Im-3m, lower in r²SCAN+rVV10 than its usual form) and O₂ molecules.", "Cohesive energy: 5.24 eV per atom, from free atoms. The elements' own are Mn 3.46, O 2.85.", "Magnetism: antiferromagnetic, with no net moment. Spins are opposed in all of the Mn2–Mn2 pairs at 2.87 Å and in half at 3.10 Å. The spins form (110) layers 1.0 Å apart, two up and two down. The moments within atomic spheres, whose radii are about 0.4 of each atom's shortest bond and so grow with it, are Mn1 ±3.89; Mn2 ±3.23; O ±0.06 and ±0.03 μB.", "This is the lowest state found from 14 collinear starts. On the structure relaxed from parallel spins, rougher runs with fewer k-points give the states these energies in meV per Mn, by the share of pairs that are opposed: this order (all of Mn2–Mn2 at 2.89 Å, half of Mn1–Mn2 at 3.43 Å and all of Mn1–Mn1 at 3.72 Å), −82; all of Mn2–Mn2 at 2.89 Å, half of Mn1–Mn2 at 3.43 Å and half of Mn1–Mn1 at 3.72 Å, −78; all of Mn2–Mn2 at 2.89 Å, half of Mn1–Mn2 at 3.43 Å and none of Mn1–Mn1 at 3.72 Å, −75; parallel, 0. With each relaxed and with the full k-points, this state lies 88 meV per Mn below parallel spins. The list leaves out further states, from −74 up.", "This order strains the crystal by up to 0.6% and shifts atoms by up to 0.03 Å, which is averaged out in the structure above. Before that averaging, Mn2 has 6 O (4 at 1.91 to 1.94 and 2 at 2.27 to 2.28 Å).", "Band gap (r²SCAN+rVV10): 1.12 eV, indirect, from a point near k = (0.38, 0.38, 0.57) to a point near k = (0.5, 0.5, 0.38). At their nearest, the two edges' k-points lie 0.19 Å⁻¹ apart. The least direct gap is 1.13 eV, at a point near k = (0.5, 0.5, 0.35). Here k is in the reciprocal axes of the conventional cell."]}, "run_times": {"this_calculation": ["r²SCAN+rVV10 single point, 14 runs (14 atoms, spin-polarised): from 18 s to 69 s (both of those: 75 k-points, light settings) on 4 vCPUs, summing to 9.8 min.", "r²SCAN+rVV10 single point, 8 runs (spin-polarised): from 16 s (28 atoms, 36 k-points, light settings) to 78 s (14 atoms, 256 k-points) on 16 vCPUs, summing to 4.2 min.", "r²SCAN+rVV10 relaxation, 4 runs (spin-polarised): from 46 s (14 atoms, 5×5×5 k-mesh, 6 steps) to 4.2 min (28 atoms, 75 k-points, 7 steps) on 16 vCPUs (Intel Xeon), summing to 7.8 min.", "r²SCAN+rVV10 single point with band energies, 3 runs (14 atoms, 256 k-points, spin-polarised): from 39 s (bands at 55 k-points) to 2.4 min (bands at 137 k-points) on 16 vCPUs (Intel Xeon), summing to 4.4 min.", "Together these used 5.0 vCPU-hours."]}}